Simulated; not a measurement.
{"formula": "LaFeRhGe2", "space_group": "I-4m2", "property": "surface energy and work function", "of": {"face": "(1 0 1)", "terminations": ["Fe, with Ge at 0.48 Å beneath it as cut", "La, with Rh at 0.97 Å beneath it as cut"]}, "method": {"name": "r²SCAN on a slab", "program": "dft", "known_error": "In our r²SCAN tests on four faces of Fe and Ni, work functions were 0.25 to 1.0 eV too low, and Fe's mean surface energy matched measurement; other magnets' are untested."}, "notes": ["The slab was started in the crystal's magnetic order, and no other was tried at the face.", "The surface stress is rough: in our test on one face of a metal, it went from 0.8 to 1.9 N/m with the mesh and the thickness.", "The moments are sizes, for each element's outermost atoms, however deep those lie. Each is within a sphere whose radius is about 0.4 of its atom's shortest bond, so a change in that bond at the face changes the value by that alone.", "The cut breaks 16.8 La–Ge (3.24 to 3.26 Å), 12.6 La–Fe (3.38 Å), 8.4 Fe–Rh (2.95 to 2.97 Å), 4.2 Fe–Ge (2.47 Å), 4.2 La–Rh (3.38 Å) and 4.2 Rh–Ge (2.47 Å) bonds per nm², for the two new faces together.", "The slab's two sides differ, so its energy and stress are their means, and any pair of numbers is in the order of the terminations.", "The slab is bare and stoichiometric. A learned potential (PET-OMat) chose its cut and starting positions, from which r²SCAN relaxed it, with its middle held. A reconstruction may have been missed, and no other thickness was tried.", "The remaining notes are on the crystal's structure and ground state.", "r²SCAN puts the magnetic metals Cr, Fe and Co too low in energy beside many of their compounds, so one that has been made can seem unstable, most of all where that element is among its competing phases.", "r²SCAN can give a metal moments that are too large, or that the real one lacks, and can choose the wrong order."], "caution": "The crystal's structure or ground state is in some doubt; see the notes after the results.", "values": {"mean_surface_energy_J_per_m2": 1.41, "work_function_eV": [4.34, 2.15], "mean_tensile_surface_stress_averaged_over_directions_N_per_m": 0.5, "outer_atoms_move_out_from_slab_middle_A": [{"Fe": -0.42}, {"La": -0.24}], "moment_within_spheres_of_topmost_atoms_μB": [{"Fe": 2.83}, {"Fe": 2.87}], "their_moment_within_spheres_in_the_crystal_μB": [{"Fe": 2.9}, {"Fe": 2.9}]}, "structure": {"cell": {"a": 4.187, "c": 10.605}, "sites": [["La", "2a", 0, 0, 0], ["Fe", "2c", 0, 0.5, 0.25], ["Rh", "2d", 0, 0.5, 0.75], ["Ge", "4e", 0, 0, 0.3732]], "relaxed_in": "r²SCAN", "starting_structure": "a calculated one, made by putting other elements into a structure from the Materials Project or the Crystallography Open Database and relaxing it with the learned potential PET-OMat", "slab": {"atoms": 30, "thickness_A": 11.7, "surface_cell": {"a": 6.08, "b": 8.37, "gamma": 69.7}}}, "ground_state": {"method": "r²SCAN", "program": "dft", "energy_above_hull_meV_per_atom": 60, "magnetic_order": "antiferromagnetic"}, "notes_on_the_results": {"notes": ["Another cut of this face gives 1.46 J/m², as the mean of its two sides.", "The remaining notes are on the crystal's structure and ground state.", "In its magnetic order, a distortion strains the crystal by up to 0.3%, which is averaged out in the structure that is given."]}, "run_times": {"this_property": ["The learned potential PET-OMat, first guess at the structure, which DFT may not use (10 atoms): 10 s on 4 vCPUs (AMD EPYC).", "The learned potential PET-OMat, screening and relaxations of candidate slabs, 3 runs (at most 96 atoms): from 75 s (1 face) to 3.2 min (12 faces) on 16 vCPUs (AMD EPYC), summing to 7.1 min.", "r²SCAN relaxation in a fixed cell, 6 runs (spin-polarised, cell with vacuum): from 1.8 min (20 atoms, 49 k-points, 4 steps) to 18 min (60 atoms, 20 k-points, 7 steps) on 16 vCPUs, summing to 38 min.", "r²SCAN single point, 10 runs (spin-polarised): from 49 s (20 atoms, 100 k-points, cell with vacuum) to 13 min (60 atoms, 35 k-points, cell with vacuum) on 16 vCPUs, summing to 38 min.", "Together these used 22 vCPU-hours.", "These runs were for 6 cuts of its faces together."]}}